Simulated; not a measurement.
{"formula": "W3Mn20C6", "space_group": "R-3m", "property": "electric field gradients and quadrupole couplings", "method": {"name": "r²SCAN", "program": "dft", "known_error": "In our tests on 74 crystals, none a known magnet or with a U, 83 quadrupole couplings lay typically 10% from the measured ones, but small ones can be far off, and in four salts with nearly degenerate d orbitals Fe's Mössbauer splittings were mostly 1.6 to 3 times too large."}, "notes": ["The gradients are for atoms at rest. Vzz is the tensor's principal value of largest size. A coupling is the size of eQVzz/h, for the isotope's tabulated quadrupole moment Q (Stone, IAEA, INDC(NDS)-0833, 2021). A site's number counts its element's sites in the structure's order.", "Spin–orbit coupling is left out, which can move the gradients at and beside W. In our tests it moved some heavy elements' by next to nothing, and Bi's in Bi₂Se₃ by over half.", "We haven't compared a gradient at W1 and W2 with measurement, so the known error doesn't cover it.", "The gradients are those of the magnetic state, whose order, uneven filling of the orbitals or slight distortion can give a site a gradient or an asymmetry that the structure's symmetry forbids. Where it makes a site's atoms differ, the largest is given. An NQR line leaves out the hyperfine field of that order, which would split it.", "The remaining notes are on the crystal's structure and ground state.", "A non-collinear magnetic order, of which none was calculated, may be lower.", "The magnetic orders were compared without spin–orbit coupling, which is strong on W, and can change which is lowest.", "r²SCAN can give a metal moments that are too large, or that the real one lacks, and can choose the wrong order."], "caution": "Some of these results are doubtful; see the notes after them.", "structure": {"cell": {"a": 7.637, "c": 18.561}, "sites": [["W", "3a", 0, 0, 0], ["W", "6c", 0, 0, 0.2512], ["Mn", "6c", 0, 0, 0.3896], ["Mn", "18f", 0.3396, 0, 0], ["Mn", "18h", 0.1134, 0.8866, 0.8834], ["Mn", "18h", 0.157, 0.843, 0.461], ["C", "18h", 0.1418, 0.8582, 0.5687]], "relaxed_in": "r²SCAN", "starting_structure": "a calculated one from the Materials Project"}, "values": {"sites": {"W1": {"Vzz_1e21_V_per_m2": 7.46, "asymmetry": 0.0}, "W2": {"Vzz_1e21_V_per_m2": 4.26, "asymmetry": 0.0}, "Mn1": {"Vzz_1e21_V_per_m2": 3.6, "asymmetry": 0.0, "Vzz_axis": "along c", "isotope": "55Mn", "quadrupole_coupling_size_MHz": 28.7, "highest_NQR_line_MHz": 8.62}, "Mn2": {"Vzz_1e21_V_per_m2": 1.89, "asymmetry": 0.31, "Vzz_axis": "at 18° to its shortest bond (to C)", "isotope": "55Mn", "quadrupole_coupling_size_MHz": 15.1, "highest_NQR_line_MHz": 4.45}, "Mn3": {"Vzz_1e21_V_per_m2": -2.07, "asymmetry": 0.41, "Vzz_axis": "at 89° to its shortest bond (to C)", "isotope": "55Mn", "quadrupole_coupling_size_MHz": 16.5, "highest_NQR_line_MHz": 4.79}, "Mn4": {"Vzz_1e21_V_per_m2": -0.6, "asymmetry": 0.58, "Vzz_axis": "at 64° to its shortest bond (to C)", "isotope": "55Mn", "quadrupole_coupling_size_MHz": 4.77, "highest_NQR_line_MHz": 1.35}, "C": {"Vzz_1e21_V_per_m2": 0.58, "asymmetry": 0.77}}}, "ground_state": {"method": "r²SCAN", "program": "dft", "energy_above_hull_meV_per_atom": 167, "magnetic_order": "antiferromagnetic", "kind_of_order_is_decided_in_this_method": false}, "notes_on_the_results": {"notes": ["By Löwdin's projections, Mn1's d orbitals hold 5.79 electrons, and dxy + dx²−y² − (dxz + dyz)/2 − dz² is −0.02, with z along the axis of Vzz; Mn2's d orbitals hold 5.75 electrons, and dxy + dx²−y² − (dxz + dyz)/2 − dz² is +0.13, with z along the axis of Vzz; Mn3's d orbitals hold 5.72 electrons, and dxy + dx²−y² − (dxz + dyz)/2 − dz² is −0.09, with z along the axis of Vzz. These counts move charge from anions to cations, so they compare only between sites with like neighbours, and to about 0.03 electron. A positive imbalance makes Vzz more positive, but uneven p orbitals, which aren't counted, often outweigh it.", "At W1, W2 and C, a coarser mesh of k-points may change the gradient by up to a quarter, or by 0.04 × 10²¹ V/m² where it is small.", "The remaining notes are on the crystal's structure and ground state.", "The crystal's relaxation began in space group Fm-3m with 29 atoms in the primitive cell, and didn't keep that symmetry.", "The magnetic order is undecided, since the lowest states are too close to rank with confidence."]}, "run_times": {"this_property": ["r²SCAN single point with electric field gradients, 2 runs (58 atoms, spin-polarised): 1.7 min (108 k-points) and 3.2 min (196 k-points) on 16 vCPUs (AMD EPYC).", "r²SCAN single point (58 atoms, 256 k-points, spin-polarised): 4.8 min on 16 vCPUs (AMD EPYC).", "Together these used 2.6 vCPU-hours."]}}